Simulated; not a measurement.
{"formula": "MoO3", "space_group": "P2_1/c", "property": "vacancy", "of": {"defect": "O vacancy", "site": ["O", "4e", 0.0221, 0.239, 0.7294], "charge": 0}, "method": {"name": "r²SCAN supercell, relaxed in a fixed cell", "program": "dft", "known_error": "In 25 pure metals the vacancy's energy was 0.3 eV from the measured one on average and up to 1.1 eV off, and O's in twelve oxides 0.8 eV and up to 1.9; no alloy or metallic compound was checked, and of magnetic compounds only two oxides, whose O vacancies were 0.3 and 0.9 eV too high."}, "notes": ["It is in a supercell of 64 atoms that repeats every 10.5 Å.", "In the compound the chemical potential of O is at most its element's, and wherever it is lower, the vacancy costs less by as much.", "Only the neutral defect was calculated, though in a crystal with a gap a charged one may cost less.", "An element's sites are numbered in the order in which the structure lists them.", "The remaining notes are on the crystal's structure and ground state.", "The gap in r²SCAN is typically 20 to 30% too narrow, by our tests."], "values": {"formation_energy_with_its_atom_put_in_its_element_eV": 2.63, "the_same_with_no_atom_moved_eV": 4.84, "element_as": "O₂ molecules", "change_of_net_moment_muB": 0.0}, "structure": {"cell": {"a": 7.192, "b": 7.62, "c": 10.526, "beta": 131.97}, "sites": [["Mo", "4e", 0.0389, 0.0436, 0.2871], ["Mo", "4e", 0.4589, 0.5349, 0.7083], ["O", "4e", 0.0221, 0.239, 0.7294], ["O", "4e", 0.2073, 0.0139, 0.9976], ["O", "4e", 0.2136, 0.0538, 0.5039], ["O", "4e", 0.284, 0.5351, 0.2835], ["O", "4e", 0.2864, 0.5357, 0.7883], ["O", "4e", 0.4894, 0.739, 0.2071]], "relaxed_in": "r²SCAN", "starting_structure": "a calculated one from the Materials Project"}, "ground_state": {"method": "r²SCAN", "program": "dft", "energy_above_hull_meV_per_atom": 0, "magnetic_order": "none"}, "notes_on_the_results": {"notes": ["Of the sites that DFT relaxed, the cheapest is O1.", "Relaxing moves the nearest atom, Mo, by 0.58 Å outwards. The distances that shorten by 0.4 Å or more, to under 3.6 Å, are 1 Mo–O from 2.18 to 1.77 Å, 2 Mo–O from 3.90 to 3.47 Å, 1 O–O from 3.47 to 2.97 Å, 1 O–O from 3.68 to 3.12 Å and 1 O–O from 3.99 to 3.56 Å. One further O atom moves by 0.6 Å.", "The crystal's gap in r²SCAN is 1.95 eV, and the vacancy leaves 2.0 electrons in levels about 0.2 eV under the conduction band. In so small a cell, the vacancy's energy can lie 0.5 eV from a lone one's.", "A learned potential (PET-OMat) gave DFT its first guesses, and found no other low minimum by pushing the atoms around this vacancy. From the undistorted crystal, DFT reached the same energy. Also relaxed: O6, 0.02 eV higher (its largest move is Mo's 0.59 Å, its shortest new contact is Mo–O at 1.78 Å and its highest filled level lies about 1.7 eV above the valence band); O2 from the undistorted crystal, 0.04 eV higher (its largest move is Mo's 0.68 Å, its shortest new contact is Mo–O at 1.75 Å and its highest filled level lies about 2.0 eV above the valence band); O2 from its first guess, 0.06 eV higher (its largest move is Mo's 0.72 Å, its shortest new contact is Mo–O at 1.75 Å and its highest filled level lies about 2.0 eV above the valence band); O3, 0.09 eV higher. O5 and O4 don't count, since on relaxing a neighbour moves into the vacancy."]}, "run_times": {"this_property": ["The learned potential PET-OMat, relaxations of a supercell with a vacancy (63 atoms, 6 defect positions): 2.5 min on 16 vCPUs (AMD EPYC).", "r²SCAN relaxation in a fixed cell, 11 runs (8 k-points): from 26 s (63 atoms, 8 steps) to 70 s (63 atoms, 20 steps) on 16 vCPUs, summing to 8.2 min.", "r²SCAN relaxation in a fixed cell, 2 runs (63 atoms, 8 k-points): 4 s (10 steps) and 6 s (20 steps) on one H100 GPU.", "r²SCAN relaxation in a fixed cell, 4 runs (63 atoms, 8 k-points): from 1.9 min (12 steps) to 4.0 min (22 steps) on 4 vCPUs, summing to 10 min.", "r²SCAN single point, 34 runs: from 21 s (32 atoms, 16 k-points) to 4.5 min (63 atoms, 3×3×3 k-mesh, spin-polarised) on 4 vCPUs, summing to 56 min.", "r²SCAN single point, 4 runs: from 7 s (32 atoms, 54 k-points) to 26 s (63 atoms, 8 k-points, spin-polarised) on 16 vCPUs (AMD EPYC), summing to 71 s.", "r²SCAN single point (63 atoms, 3×3×3 k-mesh, spin-polarised): 5 s on one H100 GPU.", "Together these used 7.6 vCPU-hours and 15 s of an H100.", "Its runs, timed or not, include those on the perfect crystal, but not any shared ones behind its element's energy."]}}